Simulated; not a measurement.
{"formula": "Y2Se2S", "space_group": "C2/m", "property": "relaxed structure and formation energy", "method": {"name": "r²SCAN+rVV10", "program": "dft"}, "notes": ["A learned potential took the relaxation's first steps, and DFT finished it. No distortion of lower symmetry was looked for, except any that an order of spins or orbitals brings, so the crystal may be unstable against one.", "The hull is built from a list of measured and predicted phases of these elements, in the same method. Most of those were relaxed by a learned potential and then loosely by DFT, which in a few left the potential's cell as it was.", "In our tests the cohesive energies of 22 transition metals missed by 0.4 eV per atom on average, and a compound carries its elements' errors in proportion.", "A label such as Y1 counts that element's sites, in the structure's order.", "The formation energy is relative to hcp Y (ferromagnetic in r²SCAN+rVV10, unlike the real metal; the moments lower that metal by about 40 meV per Y atom), trigonal Se and orthorhombic S₈.", "The gap in r²SCAN+rVV10 is typically 20 to 30% too narrow, by our tests."], "values": {"formation_energy_eV_per_atom": -2.202, "energy_above_hull_meV_per_atom": 73, "cohesive_energy_eV_per_atom": 5.64, "band_gap_eV": 1.78, "gap_is_direct": false, "least_direct_gap_eV": 2.07, "density_g_per_cm3": 4.34, "volume_Å3_per_atom": 28.13, "magnetic_order": "none", "dimensions_of_bonding": 3, "is_polar": false, "nearest_neighbours_Å": {"Y–S": 2.61, "Y–Se": 2.79}, "neighbours": {"Y1": "2 S at 2.61 and 2.63 Å and 4 Se (2 at 2.87, 1 at 2.98 and 1 at 3.02 Å) [YS₂Se₄ octahedron, angles 82 to 105°]", "Y2": "1 S at 2.62 Å and 5 Se at 2.79 to 2.94 Å [YSSe₅ octahedron, angles 87 to 97°]", "Se1": "5 Y at 2.86 to 3.02 Å", "Se2": "4 Y (1 at 2.79, 2 at 2.87 and 1 at 2.90 Å)", "S": "3 Y (1 at 2.61, 1 at 2.62 and 1 at 2.63 Å)"}, "shortest_distances_of_other_pairs_Å": {"Y–Y": 3.78}, "lowest_mixture_of_other_formulas": [{"formula": "Y2Se3", "space_group": "Fddd", "share_of_atoms": 0.667, "formation_energy_eV_per_atom": -2.192, "structure_is_from": "the Materials Project"}, {"formula": "Y2S3", "space_group": "Pnma", "share_of_atoms": 0.333, "formation_energy_eV_per_atom": -2.427, "structure_is_from": "the Materials Project"}], "energy_above_that_mixture_meV_per_atom": 68}, "structure": {"cell": {"a": 12.86, "b": 5.709, "c": 8.277, "beta": 112.2}, "sites": [["Y", "4i", 0.0141, 0, 0.2811], ["Y", "4i", 0.3268, 0, 0.9033], ["Se", "4i", 0.1648, 0, 0.0754], ["Se", "4i", 0.4904, 0, 0.7583], ["S", "4i", 0.1523, 0, 0.6073]], "relaxed_in": "r²SCAN+rVV10", "before_relaxation": {"source": "a calculated one from the Alexandria database", "space_group": "C2/m", "cell": {"a": 12.998, "b": 5.75, "c": 8.404, "beta": 112.7}, "sites": [["Y", "4i", 0.0145, 0, 0.2824], ["Y", "4i", 0.3264, 0, 0.9043], ["Se", "4i", 0.1642, 0, 0.0734], ["Se", "4i", 0.4883, 0, 0.7599], ["S", "4i", 0.1506, 0, 0.6094]]}}, "notes_on_the_results": {"notes": ["Through its 4 Se and 2 S, Y1 shares edges with 7 Y, and corners with 4 Y (Y–S/Se–Y 167 to 175°). Through its 5 Se and 1 S, Y2 shares edges with 8 Y, and corners with 4 Y (Y–S/Se–Y 167 to 175°).", "The crystal lies 73 meV per atom above another structure of this formula, one built by analogy with a form of Sm₂Se₂S, in space group Cmcm. That structure has a formation energy of −2.275 eV per atom and 24.5 Å³ per atom, and is listed with 10 atoms in its primitive cell. On its own mesh of k-points, that structure's gap is 0.9 eV in r²SCAN+rVV10 (a full calculation, which looks between those k-points, may find it up to 1 eV narrower, or closed).", "The Y₂S₃ in the mixture lies 10 meV per atom below a measured form, which is in space group P2_1/m (COD 4030479).", "No moments survive from a start with parallel spins.", "The band gap is indirect, from Γ to the zone-boundary point k = (1, 0, 0). The least direct gap lies at the zone-boundary point k = (1, 0, 0). Here k is in the reciprocal axes of the conventional cell."], "on_the_method": {"known_error": "On compounds with a large volume per atom in our tests, it missed measured formation enthalpies by 0.06 eV per atom and volumes by 1.7% on average. Its competing phases and elements may have used any of our builds. Put on one zero, their energies agreed within 0.13 meV per atom in nine of ten, but about one magnetic run in fifty ended in another state."}}, "run_times": {"relaxation_and_ground_state": ["The learned potential PET-MAD, first guess at the structure, which DFT may not use (10 atoms): 11 s on 4 vCPUs (AMD EPYC).", "r²SCAN+rVV10 single point (10 atoms, 36 k-points, spin-polarised): 13 s on 4 vCPUs (AMD EPYC).", "r²SCAN+rVV10 single point (10 atoms, 180 k-points): 8 s on 16 vCPUs (AMD EPYC).", "r²SCAN+rVV10 relaxation (10 atoms, 36 k-points, 6 steps): 10 s on 16 vCPUs (AMD EPYC).", "r²SCAN+rVV10 single point with band energies (10 atoms, 36 k-points, bands at 86 k-points): 8 s on 16 vCPUs (AMD EPYC).", "r²SCAN+rVV10 single point with band energies (10 atoms, 36 k-points, bands at 25 k-points): 11 s on 4 vCPUs (AMD EPYC).", "Together these used 9.3 vCPU-minutes."]}}